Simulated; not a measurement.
{"formula": "KLi2SrH5", "space_group": "P4/mmm", "property": "electric field gradients and quadrupole couplings", "method": {"name": "r²SCAN", "program": "dft", "known_error": "In our tests on 74 crystals, 83 quadrupole couplings of various elements lay typically 10% from the measured ones, and within 25% four times in five, though small ones can be far off."}, "notes": ["The gradients are for atoms at rest. Vzz is the tensor's principal value of largest size. A coupling is the size of eQVzz/h, for the isotope's tabulated quadrupole moment Q (Stone, IAEA, INDC(NDS)-0833, 2021). A site's number counts its element's sites in the structure's order.", "Our tests had no ²H.", "The remaining notes are on the crystal's structure and ground state.", "The gap in r²SCAN is typically 20 to 30% too narrow, by our tests."], "values": {"sites": {"K": {"Vzz_1e21_V_per_m2": 1.71, "asymmetry": 0.0, "isotope": "39K", "quadrupole_coupling_size_MHz": 2.49, "highest_NQR_line_MHz": 1.24}, "Li": {"Vzz_1e21_V_per_m2": -0.015, "asymmetry": 0.0, "Vzz_axis": "along c (towards a neighbouring H)", "isotope": "7Li", "quadrupole_coupling_size_MHz": 0.014, "highest_NQR_line_MHz": 0.007}, "Sr": {"Vzz_1e21_V_per_m2": -0.93, "asymmetry": 0.0, "isotope": "87Sr", "quadrupole_coupling_size_MHz": 6.85, "highest_NQR_line_MHz": 1.14}, "H1": {"Vzz_1e21_V_per_m2": 0.41, "asymmetry": 0.0, "isotope": "2H", "quadrupole_coupling_size_MHz": 0.028, "highest_NQR_line_MHz": 0.021}, "H2": {"Vzz_1e21_V_per_m2": -0.059, "asymmetry": 0.06, "isotope": "2H", "quadrupole_coupling_size_MHz": 0.0041, "highest_NQR_line_MHz": 0.0031}}}, "structure": {"cell": {"a": 3.999, "c": 7.779}, "sites": [["K", "1a", 0, 0, 0], ["Li", "2h", 0.5, 0.5, 0.2334], ["Sr", "1b", 0, 0, 0.5], ["H", "1c", 0.5, 0.5, 0], ["H", "4i", 0, 0.5, 0.3048]], "relaxed_in": "r²SCAN", "starting_structure": "a calculated one from the Alexandria database"}, "ground_state": {"method": "r²SCAN", "program": "dft", "energy_above_hull_meV_per_atom": 38, "magnetic_order": "none"}, "run_times": {"this_property": ["r²SCAN single point with electric field gradients (9 atoms, 294 k-points): 7 s on 4 vCPUs (Intel Xeon)."]}}